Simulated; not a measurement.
{"formula": "Rb2NaRhBr6", "space_group": "P-3m1", "property": "band gap", "method": {"name": "HSE06, without phonons or spin–orbit coupling, but for the values that name the coupling", "program": "dft", "known_error": "In our tests on 13 compounds of Ru, Rh or Os without moments, to which it gave under 2.3 eV, HSE06's gap was always wider than the measured one, by 0.35 eV on average."}, "notes": ["If this gap lies between the filled and the empty d levels of Rh, excitations within that shell can absorb light far below it."], "values": {"band_gap_eV": 2.95, "gap_type": "indirect", "valence_top_at": "M", "conduction_bottom_at": "L", "least_direct_gap_eV": 3.0, "least_direct_gap_at": "L", "band_gap_with_spin_orbit_eV": 2.91}, "structure": {"cell": {"a": 7.313, "c": 6.763}, "sites": [["Rb", "2d", "1/3", "2/3", 0.2971], ["Na", "1a", 0, 0, 0], ["Rh", "1b", 0, 0, 0.5], ["Br", "6i", 0.1628, 0.8372, 0.7117]], "relaxed_in": "r²SCAN+rVV10", "starting_structure": "a calculated one, made by putting other elements into a structure from the Materials Project or the Crystallography Open Database and relaxing it with the learned potential PET-OMat"}, "ground_state": {"method": "r²SCAN+rVV10", "program": "dft", "energy_above_hull_meV_per_atom": 14, "band_gap_eV": 1.74, "magnetic_order": "none"}, "notes_on_the_results": {"notes": ["The gap with spin–orbit coupling is HSE06's, less the 0.04 eV that the coupling takes from the gap in r²SCAN on this structure."]}, "run_times": {"this_property": ["HSE06 single point with band energies (10 atoms, 48 k-points, bands at 1 k-point): 21 s on 16 vCPUs (Intel Xeon).", "r²SCAN single point, 2 runs (10 atoms): 13 s (48 k-points) and 18 s (150 k-points) on 4 vCPUs (Intel Xeon).", "r²SCAN single point with band energies, 2 runs (10 atoms, 48 k-points): 13 s (bands at 21 k-points) and 22 s (bands at 41 k-points) on 4 vCPUs (Intel Xeon).", "r²SCAN+SOC single point with band energies (10 atoms, 48 k-points, with a search for the band edges over many further k-points): 7 s on 16 vCPUs (Intel Xeon).", "Together these used 12 vCPU-minutes.", "Of these, the runs added for a study of the band edges with spin–orbit coupling (methods run: r²SCAN, r²SCAN+SOC) used 6.3 vCPU-minutes.", "A calculation may also rest on runs that weren't added for it."]}}